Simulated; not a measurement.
{"formula": "SrRh3Si2", "space_group": "P6/mmm", "property": "optical response and colour of a metal", "method": {"name": "r²SCAN", "program": "dft", "known_error": "In our tests on 21 metals, its reflectance near 633 nm missed the measured one by 4 percentage points in the median, but by 19 to 28 in copper, TiN and AuAl₂, and in an earlier test by 38 in VN."}, "notes": ["The spectrum is that of independent particles, without local fields or spin–orbit coupling. The free electrons' damping isn't calculated, but taken as 0.1 eV. The transitions between bands are smeared by 0.1 eV, and their lifetimes, which would smooth peaks and dips, are left out.", "A reflectance is a flat surface's at normal incidence, and the colour is that of its mirror reflection in daylight. They and ε are means over polarisations. The film is free-standing and has that mean ε, and the sunlight is AM1.5G. The sphere is far smaller than the wavelength, and a value for a range is a mean over photon energy.", "The lowest plasmon is taken as the first energy at which ε₁ rises through zero with an ε₂ under 2, or under 5 if that zero is sharp. The strongest peak of energy loss can lie far higher. Over 8 eV ε₁ often grazes zero, so the plasmon can be many eV wide, and another zero could have counted. Its energy hasn't been tested against measurement."], "values": {"unscreened_plasma_energy_of_free_electrons_eV": 5.09, "least_unscreened_plasma_energy_over_polarisations_eV": 2.9, "polarisation_of_plasmon_and_onset": "along c", "lowest_plasmon_eV": 17.48, "interband_onset_eV": null, "reflectance_percent": {"450 nm": 51, "550 nm": 62, "633 nm": 61, "650 nm": 62}, "permittivity_at_633_nm": {"ε1": -3.9, "ε2": 15}, "interband_ε2": {"0.5 eV": 20, "0.75 eV": 11, "1 eV": 15, "1.25 eV": 26, "1.5 eV": 20, "2 eV": 14, "3 eV": 7.5, "5 eV": 5.8}, "plasmonic_quality_−ε1/ε2_at_633_nm": 0.26, "colour_CIELAB": {"L*": 83, "a*": -5, "b*": 9, "C*": 10}, "sunlight_absorbed_by_an_opaque_piece_percent": 40, "daylight_through_a_10_nm_film_percent": 30, "width_of_hyperbolic_range_eV": 0.0, "absorption_of_a_small_sphere_in_water_um2_per_um3": {"400 to 700 nm": 23, "700 to 1350 nm": 4.1}, "mean_interband_ε2_from_800_to_2500_nm": 18}, "structure": {"cell": {"a": 5.71, "c": 3.54}, "sites": [["Sr", "1a", 0, 0, 0], ["Rh", "3g", 0.5, 0, 0.5], ["Si", "2c", "1/3", "2/3", 0]], "relaxed_in": "r²SCAN", "starting_structure": "a calculated one from the Alexandria database"}, "ground_state": {"method": "r²SCAN", "program": "dft", "energy_above_hull_meV_per_atom": 24, "magnetic_order": "none"}, "notes_on_the_results": {"notes": ["The free electrons' plasma energy is 5.09 eV (2.9 across c and 7.8 along c). The plasmon is given for light polarised along c, where the crystal conducts best. That polarisation's ε₁ first rises through zero at 3.78 eV, but with an ε₂ of 4.6 that is too damped to count as a plasmon. With such a loss a zero counts only if its width is under a fifth of its energy, and this one's width is 1.23 eV. The lowest zero that is sharp, or has little loss, is the plasmon at 17.48 eV.", "Up to 8 eV, the mean ε₂ of the transitions between bands has a local peak of 28 at 1.3 eV. For light polarised along c, the ε₂ of the transitions between bands is already over 1 at 0.3 eV, the lowest energy that is looked at, so no onset is given. A clear window, in which it stays under 1 just above the plasmon, is looked for only where the plasmon lies under 5 eV.", "At 633 nm, by axis, ε is 3.9 + 18i across c and −19 + 8.0i along c. Depending on the polarisation, it reflects 49% across c and 85% along c, a contrast of 36 points.", "Between 0.5 and 5 eV, a small sphere of it in water absorbs with its most prominent peak at 3.58 eV, where its cross-section for each volume is 52 μm² per μm³ and ε is −2.3 + 4.4i for the polarisation that absorbs most. The sphere's plasmon needs ε₁ near −3.5 and a small ε₂.", "From 0.66 eV to 2.26 eV, ε₁ is negative for one polarisation and positive for another, and that is the widest of several such stretches. But to count as hyperbolic it has to be larger in size than ε₂ in both, and no such range is 0.05 eV wide. Within that stretch it comes nearest at 0.88 eV, where ε is 11 + 19i across c and −78 + 13i along c.", "The remaining notes are on the crystal's structure and ground state.", "The crystal lies 24 meV per atom above another structure of this formula, one from our own calculations in space group Imma."]}, "run_times": {"this_property": ["r²SCAN single point with independent-particle optics (6 atoms, 768 k-points, 51 empty bands, k·p interpolation between the k-points): 12 min on 4 vCPUs (AMD EPYC)."]}}